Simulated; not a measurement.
{"formula": "Ba2MnSbSe5", "space_group": "Cmc2_1", "property": "electric field gradients and quadrupole couplings", "method": {"name": "r²SCAN+rVV10", "program": "dft", "known_error": "In our tests on 74 crystals, none a known magnet or with a U, 83 quadrupole couplings lay typically 10% from the measured ones, but small ones can be far off, and in four salts with nearly degenerate d orbitals Fe's Mössbauer splittings were mostly 1.6 to 3 times too large."}, "notes": ["The gradients are for atoms at rest. Vzz is the tensor's principal value of largest size. A coupling is the size of eQVzz/h, for the isotope's tabulated quadrupole moment Q (Stone, IAEA, INDC(NDS)-0833, 2021). A site's number counts its element's sites in the structure's order.", "Spin–orbit coupling is left out, which can move the gradients at and beside Sb. In our tests it moved some heavy elements' by next to nothing, and Bi's in Bi₂Se₃ by over half.", "The gradients are those of the magnetic state, whose order, uneven filling of the orbitals or slight distortion can give a site a gradient or an asymmetry that the structure's symmetry forbids. Where it makes a site's atoms differ, the largest is given. An NQR line leaves out the hyperfine field of that order, which would split it.", "The remaining notes are on the crystal's structure and ground state.", "Without a U, r²SCAN+rVV10 can turn an insulating sulfide or selenide with moments into a metal, as r²SCAN did GaV₄S₈ in our tests, though most such metals had no gap in HSE06 either.", "r²SCAN+rVV10 can give a metal moments that are too large, or that the real one lacks, and can choose the wrong order."], "caution": "Some of these results are doubtful; see the notes after them.", "values": {"sites": {"Ba1": {"Vzz_1e21_V_per_m2": -6.12, "asymmetry": 0.58, "isotope": "137Ba", "quadrupole_coupling_size_MHz": 34.9, "highest_NQR_line_MHz": 18.4}, "Ba2": {"Vzz_1e21_V_per_m2": 4.39, "asymmetry": 0.92, "isotope": "137Ba", "quadrupole_coupling_size_MHz": 25.0, "highest_NQR_line_MHz": 14.2}, "Mn": {"Vzz_1e21_V_per_m2": 1.67, "asymmetry": 0.74, "isotope": "55Mn", "quadrupole_coupling_size_MHz": 13.4, "highest_NQR_line_MHz": 3.69}, "Sb": {"Vzz_1e21_V_per_m2": -14.0, "asymmetry": 0.14, "Vzz_axis": "towards a neighbouring Se", "isotope": "121Sb", "quadrupole_coupling_size_MHz": 184, "highest_NQR_line_MHz": 55.0}, "Se1": {"Vzz_1e21_V_per_m2": -8.34, "asymmetry": 0.75}, "Se2": {"Vzz_1e21_V_per_m2": -21.8, "asymmetry": 0.61}, "Se3": {"Vzz_1e21_V_per_m2": -7.7, "asymmetry": 0.68}, "Se4": {"Vzz_1e21_V_per_m2": 29.1, "asymmetry": 0.1}, "Se5": {"Vzz_1e21_V_per_m2": 15.5, "asymmetry": 0.11}}}, "structure": {"cell": {"a": 4.326, "b": 18.54, "c": 13.016}, "sites": [["Ba", "4a", 0, 0.1146, 0], ["Ba", "4a", 0, 0.1293, 0.3651], ["Mn", "4a", 0, 0.4487, 0.2653], ["Sb", "4a", 0, 0.2052, 0.662], ["Se", "4a", 0, 0.0259, 0.6822], ["Se", "4a", 0, 0.2902, 0.0201], ["Se", "4a", 0, 0.3168, 0.3154], ["Se", "4a", 0, 0.3451, 0.6808], ["Se", "4a", 0, 0.4928, 0.9304]], "relaxed_in": "r²SCAN+rVV10", "starting_structure": "a calculated one from the Alexandria database"}, "ground_state": {"method": "r²SCAN+rVV10", "program": "dft", "energy_above_hull_meV_per_atom": 52, "magnetic_order": "ferromagnetic"}, "notes_on_the_results": {"notes": ["Among the atoms of Sb, Vzz lies along 2 different directions.", "By Löwdin's projections, Sb's p orbital along the axis of Vzz holds 0.85 electrons, and the two across it 0.78 each on average. These counts move charge from anions to cations, so they compare only between sites with like neighbours, and to about 0.03 electron. In our tests an imbalance of under 0.2 electron followed the gradient poorly.", "At Ba1, Ba2, Mn, Se1, Se2, Se3, Se4 and Se5, a coarser mesh of k-points may change the gradient by up to a quarter, or by 0.04 × 10²¹ V/m² where it is small.", "Where the asymmetry is near 1, Vzz's sign and axis say little."]}, "run_times": {"this_property": ["r²SCAN+rVV10 single point with electric field gradients, 2 runs (18 atoms, spin-polarised): 3.6 min (180 k-points) and 5.9 min (432 k-points) on 16 vCPUs (AMD EPYC).", "r²SCAN+rVV10 single point (18 atoms, 320 k-points, spin-polarised): 4.7 min on 16 vCPUs (AMD EPYC).", "Together these used 3.8 vCPU-hours."]}}